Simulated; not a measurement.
{"formula": "Bi2(SO4)3", "space_group": "R-3", "property": "vacancy", "of": {"defect": "O vacancy", "charge": 0}, "method": {"name": "r²SCAN supercell, relaxed in a fixed cell", "program": "dft", "known_error": "In 25 pure metals the vacancy's energy was 0.3 eV from the measured one on average and up to 1.1 eV off, and O's in twelve oxides 0.8 eV and up to 1.9; no alloy or metallic compound was checked, and of magnetic compounds only two oxides, whose O vacancies were 0.3 and 0.9 eV too high."}, "notes": ["Only the neutral defect was calculated, though in a crystal with a gap a charged one may cost less.", "An element's sites are numbered in the order in which the structure lists them.", "The values leave out spin–orbit coupling.", "The remaining notes are on the crystal's structure and ground state.", "With spin–orbit coupling a gap in r²SCAN is usually too narrow, so it needn't be nearer the real one than the gap without."], "structure": {"cell": {"a": 9.114, "c": 24.011}, "sites": [["Bi", "6c", 0, 0, 0.1417], ["Bi", "6c", 0, 0, 0.3501], ["S", "18f", 0.0068, 0.2849, 0.7489], ["O", "18f", 0.006, 0.787, 0.1949], ["O", "18f", 0.0263, 0.2213, 0.0848], ["O", "18f", 0.0662, 0.4971, 0.0619], ["O", "18f", 0.091, 0.2215, 0.7105]], "relaxed_in": "r²SCAN", "starting_structure": "a calculated one from the Alexandria database"}, "values": {"formation_energy_with_its_atom_put_in_its_element_eV": null, "element_as": null, "change_of_net_moment_muB": null}, "ground_state": {"method": "r²SCAN", "program": "dft", "energy_above_hull_meV_per_atom": 25, "magnetic_order": "none"}, "notes_on_the_results": {"notes": ["Its energy isn't settled. Of the 105 atoms over 5.1 Å away, it moves 8 by more than the 0.5 Å that is allowed. The largest such move is O's 0.99 Å, so the supercell may be too small for it, or the crystal unstable. In a supercell of 136 atoms that repeats every 13.2 Å, the calculation gave 2.56 eV for the vacancy on O1, against O₂ molecules. The vacancy is set against the supercell relaxed without it, which lies 0.06 eV under the undistorted crystal. A lone vacancy's energy in this crystal may be very different, so nothing here counts as a value. A learned potential (PET-OMat) gave DFT its first guess.", "The remaining notes are on the crystal's structure and ground state.", "The crystal lies 25 meV per atom above another structure of this formula, one from the Materials Project in space group C2/c.", "Without spin–orbit coupling, a wide gap in r²SCAN of an oxide of Bi is typically within about 10% of the measured edge of absorption."]}, "run_times": {"this_property": ["The learned potential PET-OMat, relaxations of a supercell with a vacancy (135 atoms, 4 defect positions): 8.9 min on 16 vCPUs (AMD EPYC).", "r²SCAN relaxation in a fixed cell, 9 runs (4 k-points): from 77 s (136 atoms, 8 steps) to 6.0 min (135 atoms, 27 steps) on 16 vCPUs (AMD EPYC), summing to 24 min.", "r²SCAN single point, 23 runs: from 31 s (135 atoms, 4 k-points) to 85 s (135 atoms, 4 k-points, spin-polarised) on 16 vCPUs, summing to 24 min.", "r²SCAN single point (34 atoms, 32 k-points): 19 s on 4 vCPUs (AMD EPYC).", "Together these used 15 vCPU-hours.", "Its runs, timed or not, include those on the perfect crystal, but not any shared ones behind its element's energy."]}}